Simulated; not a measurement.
{"formula": "HfRh2Ir", "space_group": "P4/mmm", "property": "plasma frequency and Fermi velocity", "method": {"name": "r²SCAN", "program": "The DFT code and BoltzTraP2 26.3.1", "known_error": "In our tests on 28 metals, its plasma frequencies missed the measured ones by 13% in the median and were mostly too high, most of all in the magnets Fe and FeSn, at 1.7 and 2.6 times the measured."}, "notes": ["BoltzTraP2 interpolated the bands from 765 irreducible k-points. The sums over the Fermi surface are at 300 K, without spin–orbit coupling. The plasma frequency is Drude's, unscreened. All electrons are taken to have one mean free path λ, which isn't calculated. Correlations that make electrons heavier are left out."], "values": {"plasma_frequency_eV": 6.17, "rms_fermi_velocity_1e5_m_per_s": 5.59, "resistivity_times_mean_free_path_1e-16_ohm_m2": 7.69, "lowest_plasma_frequency_eV": 5.93, "highest_plasma_frequency_eV": 6.61, "resistivity_times_mean_free_path_along_best_axis_1e-16_ohm_m2": 6.83, "resistivity_times_mean_free_path_along_worst_axis_1e-16_ohm_m2": 8.21}, "structure": {"cell": {"a": 3.924, "c": 3.927}, "sites": [["Hf", "1a", 0, 0, 0], ["Rh", "2e", 0, 0.5, 0.5], ["Ir", "1c", 0.5, 0.5, 0]], "relaxed_in": "r²SCAN", "starting_structure": "a calculated one from the Alexandria database"}, "ground_state": {"method": "r²SCAN", "program": "dft", "energy_above_hull_meV_per_atom": 1, "magnetic_order": "none"}, "notes_on_the_results": {"notes": ["The plasma frequency is 5.93 eV in the ab plane and 6.61 along c, with a root mean square of 6.17. On their own k-mesh, these sums have 0.70 states per eV and atom at the Fermi level.", "The resistivity times λ is 8.21 × 10⁻¹⁶ Ω m² in the ab plane and 6.83 along c, with a harmonic mean of 7.69."]}, "run_times": {"this_property": ["r²SCAN single point with band energies, 5 runs (4 atoms, 686 k-points): from 9 s (bands at 128 k-points) to 16 s (bands at 320 k-points) on 4 vCPUs (AMD EPYC), summing to 68 s.", "BoltzTraP2, band interpolation and Boltzmann transport, 3 runs (4 atoms, 7 bands): from 8 s (128 irreducible k-points) to 14 s (765 irreducible k-points) on 4 vCPUs (AMD EPYC), summing to 32 s.", "Together these used 6.7 vCPU-minutes."]}}